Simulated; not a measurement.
{"formula": "RbCuUS4", "space_group": "P-1", "property": "orbital make-up of the electronic states", "method": {"name": "r²SCAN, with Löwdin's projections of the states", "program": "our DFT code", "known_error": "In our tests on 61 crystals, our DFT code and VASP agreed within 0.05 eV on a centre and 1 point on a share nine times in ten, but another choice of orbitals often changes a share by 10 to 60% of itself, and typically moves a centre by 0.1 eV, or by 0.3 for an early metal's d and 0.7 for a metal's p."}, "notes": ["Our DFT code projects the states on free atoms' orbitals, made orthogonal by Löwdin's method, and our own script averages over energy, so counts and shares are approximate.", "A shell's centre is the mean energy of the middle 80% of its filled states, over all its element's atoms, and its marks are the means around their 10% and 90% points. Its count includes its share of the bonds, so a formally empty shell has one too.", "Energies are from the valence-band top, and states are counted down to −12 eV, or −17 for Rb 4p, U 6d and S 3p. A shell may have gaps between its marks, so its centre is a mean and needn't be a level. Weight in a distant band can pull a mark far out, and the centre too.", "In reality the 5f states of U are much changed by spin–orbit coupling and by correlation, which are left out, so their figures are only a rough guide.", "The shares of the highest filled and the lowest empty state are means over any states that are degenerate with them. Those within 0.3 eV can differ, since a flatter band nearby can outweigh that state.", "The rest of the states lies in shells that aren't named, such as most elements' outer s, or in no orbital, as between the atoms. Most metals' empty p shells aren't projected on, so their neighbours' counts and shares take in part of that weight.", "The d shell of U is wide enough to take in part of the neighbours' states, so its weight in the filled states can be too high.", "These states are calculated without spin–orbit coupling, which would split Rb 4p.", "The remaining notes are on the crystal's structure and ground state.", "A partly filled 5f shell has several states in r²SCAN, and a calculation can end in one that is up to 0.1 eV per atom above the lowest, with another gap and another ranking of the magnetic orders. An order of the 5f electrons can distort a crystal far more here than it really does: in our tests it strained a cubic one by 3.5%.", "The ground state's moments on uranium are the spins alone, without the orbital moments that spin–orbit coupling brings. The real moments on uranium, and their order, may be quite different, or they may vanish.", "r²SCAN puts the filled 5f levels of uranium too high and the empty ones too low, so the real gap may be much wider than r²SCAN's.", "With spin–orbit coupling a gap in r²SCAN is usually too narrow, so it needn't be nearer the real one than the gap without.", "r²SCAN can choose the wrong magnetic order, or give one to a crystal that really has none."], "caution": "The crystal's structure or ground state is in some doubt; see the notes after the results.", "values": {"filled_shells": {"Rb 4p": {"electrons_per_atom": 6.0, "centre_eV": -10.66, "lower_mark_eV": -11.0, "upper_mark_eV": -10.4}, "Cu 3d": {"electrons_per_atom": 9.6, "centre_eV": -2.15, "lower_mark_eV": -3.6, "upper_mark_eV": -0.6}, "U 6d": {"electrons_per_atom": 2.6, "centre_eV": null, "lower_mark_eV": null, "upper_mark_eV": -1.3}, "U 5f": {"electrons_per_atom": 2.8, "centre_eV": -1.0, "lower_mark_eV": -2.9, "upper_mark_eV": -0.1}, "S 3p": {"electrons_per_atom": 4.5, "centre_eV": -2.66, "lower_mark_eV": -4.9, "upper_mark_eV": -0.7}}, "shares_within_0.3_eV_of_the_valence_band_top_percent": {"S 3p": 39, "U 5f": 36, "Cu 3d": 21, "U 6d": 2, "the rest": 3}, "shares_within_0.3_eV_of_the_conduction_band_bottom_percent": {"U 5f": 79, "S 3p": 13, "U 6d": 3, "Cu 3d": 2, "the rest": 3}, "shares_of_the_highest_filled_state_percent": {"S 3p": 55, "Cu 3d": 27, "U 5f": 15, "U 6d": 2, "the rest": 3}, "shares_of_the_lowest_empty_state_percent": {"U 5f": 83, "S 3p": 10, "U 6d": 3, "Cu 3d": 2, "the rest": 2}}, "structure": {"cell": {"a": 6.696, "b": 9.184, "c": 11.836, "alpha": 89.83, "beta": 83.75, "gamma": 70.53}, "sites": [["Rb", "2i", 0.2299, 0.0557, 0.1313], ["Rb", "2i", 0.2543, 0.0408, 0.612], ["Cu", "2i", 0.1977, 0.3605, 0.3702], ["Cu", "2i", 0.3044, 0.3167, 0.8846], ["U", "2i", 0.188, 0.5774, 0.125], ["U", "2i", 0.2957, 0.534, 0.6607], ["S", "2i", 0.0042, 0.4011, 0.6618], ["S", "2i", 0.0075, 0.7864, 0.6185], ["S", "2i", 0.0957, 0.5711, 0.8858], ["S", "2i", 0.1024, 0.162, 0.882], ["S", "2i", 0.4145, 0.7089, 0.2462], ["S", "2i", 0.4591, 0.3336, 0.4764], ["S", "2i", 0.4767, 0.3106, 0.2104], ["S", "2i", 0.4791, 0.6977, 0.9737]], "relaxed_in": "r²SCAN", "starting_structure": "a calculated one from the Alexandria database"}, "ground_state": {"method": "r²SCAN", "program": "our DFT code", "energy_above_hull_meV_per_atom": 45, "magnetic_order": "ferrimagnetic", "kind_of_order_is_decided_in_this_method": false}, "notes_on_the_results": {"notes": ["Part of U 6d lies far down, among the s bands, which pull its lower mark down to −12.5 eV, and can pull its centre too, which comes out at −4.83 eV, so neither is given as a value.", "The highest energy at which Rb 4p holds most of the states is −10.37 eV, and the next band begins 4.30 eV above that.", "The remaining notes are on the crystal's structure and ground state.", "The crystal's relaxation began in space group P2_1/m with 14 atoms in the primitive cell, and didn't keep that symmetry.", "Its opposed U moments are equal, as in an antiferromagnet, and it counts as ferrimagnetic only because no symmetry relates their sites.", "Against the structure on which the magnetic orders were first compared, the lowest one's relaxation strains the crystal by up to 6.1% and shifts atoms by up to 0.55 Å.", "Relaxed from the crystal's structure, a start with parallel spins ends as low or lower, so the magnetic order is in doubt.", "The ground state's band edges weren't searched for again with spin–orbit coupling, so its gap with that may be too wide."]}, "run_times": {"this_property": ["Our DFT code, r²SCAN single point with density of states (28 atoms, 60 k-points, 315-point k-mesh for the density of states, spin-polarised): 15 min on 16 vCPUs (Intel Xeon)."]}}